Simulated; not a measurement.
{"formula": "InGaF6", "space_group": "P-31c", "property": "orbital make-up of the electronic states", "method": {"name": "r²SCAN, with Löwdin's projections of the states", "program": "our DFT code", "known_error": "In our tests on 61 crystals, our DFT code and VASP agreed within 0.05 eV on a centre and 1 point on a share nine times in ten, but another choice of orbitals often changes a share by 10 to 60% of itself, and typically moves a centre by 0.1 eV, or by 0.3 for an early metal's d and 0.7 for a metal's p."}, "notes": ["Our DFT code projects the states on free atoms' orbitals, made orthogonal by Löwdin's method, and our own script averages over energy, so counts and shares are approximate.", "A shell's centre is the mean energy of the middle 80% of its filled states, over all its element's atoms, and its marks are the means around their 10% and 90% points. Its count includes its share of the bonds, so a formally empty shell has one too.", "What a shell has below the lowest energy that is counted, as in the 2s bands of N, O and F, is left out, so its count can be short.", "Energies are from the valence-band top, and states are counted down to −12 eV, or −17 for In 5s and Ga 4s. A shell may have gaps between its marks, so its centre is a mean and needn't be a level. Weight in a distant band can pull a mark far out, and the centre too.", "The shares of the highest filled and the lowest empty state are means over any states that are degenerate with them. Those within 0.3 eV can differ, since a flatter band nearby can outweigh that state.", "The rest of the states lies in shells that aren't named, such as most elements' outer s, or in no orbital, as between the atoms.", "These states are calculated without spin–orbit coupling, which would split In 5p.", "The remaining notes are on the crystal's structure and ground state.", "The gap of a halide in r²SCAN is typically 25 to 35% too narrow, by our tests."], "caution": "The crystal's structure or ground state is in some doubt; see the notes after the results.", "structure": {"cell": {"a": 4.991, "c": 9.335}, "sites": [["In", "2c", "1/3", "2/3", 0.25], ["Ga", "2b", 0, 0, 0], ["F", "12i", 0.0145, 0.3153, 0.1179]], "relaxed_in": "r²SCAN", "starting_structure": "a calculated one from the Alexandria database"}, "values": {"filled_shells": {"In 5s": {"electrons_per_atom": 0.4, "centre_eV": -4.13, "lower_mark_eV": -5.3, "upper_mark_eV": -2.4}, "In 5p": {"electrons_per_atom": 0.5, "centre_eV": -2.35, "lower_mark_eV": -3.9, "upper_mark_eV": -1.2}, "Ga 4s": {"electrons_per_atom": 0.4, "centre_eV": -4.82, "lower_mark_eV": -5.4, "upper_mark_eV": -3.5}, "Ga 4p": {"electrons_per_atom": 0.6, "centre_eV": -2.7, "lower_mark_eV": -3.9, "upper_mark_eV": -1.5}, "F 2p": {"electrons_per_atom": 5.6, "centre_eV": -1.23, "lower_mark_eV": -3.7, "upper_mark_eV": -0.2}}, "shares_within_0.3_eV_of_the_valence_band_top_percent": {"F 2p": 99, "the rest": 1}, "shares_within_0.3_eV_of_the_conduction_band_bottom_percent": {"In 5s": 48, "Ga 4s": 23, "F 2p": 9, "In 5p": 2, "Ga 4p": 2, "the rest": 16}, "shares_of_the_highest_filled_state_percent": {"F 2p": 98, "the rest": 2}, "shares_of_the_lowest_empty_state_percent": {"In 5s": 51, "Ga 4s": 26, "F 2p": 8, "the rest": 16}}, "ground_state": {"method": "r²SCAN", "program": "our DFT code", "energy_above_hull_meV_per_atom": 7, "magnetic_order": "none"}, "notes_on_the_results": {"notes": ["The remaining notes are on the crystal's structure and ground state.", "The crystal lies 7 meV per atom above another structure of this formula, one from Alexandria in space group R-3."]}, "run_times": {"this_property": ["Our DFT code, r²SCAN single point with density of states (16 atoms, 108 k-points, 1,014-point k-mesh for the density of states): 11 s on 16 vCPUs (AMD EPYC)."]}}